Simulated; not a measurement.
{"material": "amorphous Sn₆₂In₃₈ oxide", "family": "amorphous oxide semiconductors", "design": {"base": "Sn", "second": "In", "second_percent": 38, "third": null, "third_percent": 0, "fourth": null, "fourth_percent": 0}, "nominal_atomic_percent": {"In": 13.52, "O": 64.41, "Sn": 22.06}, "method": "One cell of this glass, which learned potentials quenched from the melt and DFT then relaxed. One cell's values scatter about the glass's. Springs kept the hot anions from pairing. So fast a quench leaves more disorder than a real glass has, and the composition may really crystallise or unmix. VASP then calculated the cells in r²SCAN+rVV10 at one k-point, without spin. A cell counts as relaxed if no force is over 0.15 eV/Å. A learned potential proposes how the ions follow a strain or a field, and directions in which it slides are pinned. That can leave one cell's modulus a fifth too high. The moduli are Voigt's averages, an upper bound. Neighbours are counted within 1.32 times the cation's usual distance to its three nearest anions, and their means are over the cations. The mean bond length averages each kind of bond's median. The formation energy is from the elements' crystals and molecules, whose runs had their own cutoff and k-meshes, with no correction. The electrons' responses are plain r²SCAN's. ε∞ is from our DFT code, by perturbation theory on a 3×3×3 mesh, with the cells as VASP had relaxed them. The ions' part of κ is VASP's, with Born charges from a finite field at one k-point. The spectrum is VASP's, of independent electrons on a 3×3×3 mesh, with the empty bands raised by HSE06's shift. Tauc's line is fitted where α is 30,000 to 200,000 per cm, and no gap is given where it ends well below the cells' lowest transitions. The index is at 633 nm, from our DFT code's ε∞, with that spectrum's dispersion.", "check_against_measurements": {"summary": "Against measurements on dense films and bulk glasses of oxides and oxynitrides, this method's mean error, and its root-mean-square error in a change, were: density 1% low and 5% (45 cases); Young's modulus 18% low and 21% (29 cases); index 1% high and 3% (34 cases); dielectric constant κ 3% low and 37% (76 cases); Tauc gap 13% low and 23% (31 cases, and 1 with no value). Over amorphous materials of all sorts, they were 1% high and 2% for 50 bond lengths, and 1% high and 13% for 53 coordination numbers. No formation energy or thermal conductivity was compared. Those cases had ε∞ from VASP's finite field at one k-point, so the index and κ with our DFT code's ε∞ haven't been compared with measurements.", "properties": {"density": {"bar": "met", "least_change_taken_as_resolved": "12%"}, "Young's modulus": {"bar": "missed, with an error in a change of 21% (23% among films), against a bar of 11% and 64% for predicting no change", "least_change_taken_as_resolved": "26%"}, "refractive index": {"bar": "missed, with an error in a change of 4.1% among films, against a bar of 3.5% and 19% for predicting no change", "least_change_taken_as_resolved": "7%"}, "dielectric constant κ": {"bar": "missed, with an error in a change of 37% (45% among films), against a bar of 15% and 90% for predicting no change", "least_change_taken_as_resolved": "57%"}, "mean bond length": {"bar": "missed, with an error in a change of 2.7% among films, against a bar of 2% and 22% for predicting no change", "least_change_taken_as_resolved": "4%"}, "mean coordination number": {"bar": "missed, with an error in a change of 13% (15% among films), against a bar of 10% and 69% for predicting no change", "least_change_taken_as_resolved": "17%"}}}, "atoms_in_the_cell": {"In": 14, "O": 67, "Sn": 23}, "density_g_per_cm3": 6.698, "youngs_modulus_gpa": 113.033, "mean_coordination": 5.676, "mean_bond_length_angstrom": 2.091, "formation_energy_ev_per_atom": -1.762, "static_dielectric_constant": 16.067, "refractive_index": 2.183, "tauc_gap_ev": 1.979, "bulk_modulus_gpa": 112.713, "shear_modulus_gpa": 42.402, "electronic_dielectric_constant": 4.451, "hse06_gap_between_levels_at_gamma_ev": 1.883, "failures": [], "structure_from_the_learned_potential": {"cubic_cell_side_angstrom": 11.051, "positions_angstrom": {"In": [[3.816, 3.05, 9.501], [1.843, 0.386, 9.796], [0.42, 6.982, 6.735], [5.254, 6.463, 2.998], [9.566, 10.891, 8.764], [2.343, 5.237, 3.62], [8.145, 5.216, 3.842], [10.962, 10.801, 1.234], [0.531, 2.644, 2.539], [9.797, 2.703, 10.508], [9.613, 2.484, 5.547], [7.301, 2.601, 8.324], [1.588, 5.319, 0.018], [8.151, 5.944, 0.471]], "O": [[4.539, 3.371, 5.552], [6.912, 1.81, 4.346], [5.444, 7.885, 9.805], [1.578, 0.81, 2.196], [7.104, 6.937, 2.24], [5.136, 8.181, 4.193], [6.078, 10.536, 8.862], [8.454, 9.053, 9.185], [3.758, 5.995, 5.413], [0.428, 3.962, 10.055], [8.512, 1.439, 6.954], [8.338, 3.894, 0.187], [0.68, 10.924, 4.447], [2.784, 9.534, 10.401], [9.287, 7.158, 6.591], [8.911, 6.316, 9.454], [0.057, 1.428, 9.109], [3.523, 1.164, 8.774], [0.38, 7.842, 8.659], [8.707, 10.898, 4.72], [0.441, 2.049, 6.448], [0.491, 9.023, 2.122], [5.767, 7.2, 7.035], [4.202, 4.706, 2.985], [7.098, 4.547, 7.485], [3.609, 9.913, 2.15], [4.813, 2.621, 1.628], [2.877, 0.793, 6.175], [9.501, 5.537, 2.322], [8.278, 1.126, 9.765], [6.879, 3.914, 2.668], [6.323, 5.47, 4.76], [2.528, 1.911, 11.024], [9.092, 4.472, 5.551], [5.331, 10.543, 5.69], [7.542, 9.495, 6.632], [9.002, 10.47, 1.907], [9.103, 8.147, 3.662], [6.603, 9.487, 0.551], [3.511, 4.518, 10.915], [1.683, 10.258, 8.046], [4.328, 7.207, 1.098], [4.19, 1.143, 3.542], [7.237, 1.455, 1.247], [3.026, 9.39, 4.915], [4.17, 9.183, 7.668], [2.364, 3.469, 7.758], [9.677, 2.242, 3.53], [0.196, 8.539, 5.397], [5.898, 1.539, 7.127], [1.215, 4.525, 1.96], [4.659, 4.843, 8.453], [11.024, 5.073, 7.28], [2.387, 7.501, 6.994], [9.063, 7.898, 0.837], [10.201, 10.291, 6.933], [1.234, 7.001, 3.499], [4.701, 0.113, 0.201], [1.648, 3.421, 4.393], [6.647, 10.306, 3.157], [6.183, 5.256, 0.081], [5.945, 2.409, 10.014], [2.742, 6.755, 9.792], [0.216, 6.859, 0.323], [9.347, 3.481, 8.429], [10.777, 9.977, 10.348], [10.372, 1.713, 1.095]], "Sn": [[1.383, 9.131, 3.869], [4.098, 7.924, 5.974], [3.484, 1.062, 1.557], [2.351, 8.429, 8.772], [6.484, 3.342, 0.739], [8.958, 5.351, 7.525], [2.65, 2.731, 5.932], [8.188, 0.912, 2.959], [5.368, 5.161, 6.538], [7.128, 0.4, 5.9], [4.596, 6.069, 10.211], [0.403, 3.302, 8.182], [4.506, 9.089, 0.418], [6.605, 8.649, 8.304], [10.619, 7.178, 2.227], [7.755, 8.872, 2.176], [6.619, 0.32, 10.687], [0.948, 11.025, 6.375], [4.467, 0.124, 7.46], [9.244, 9.014, 5.558], [4.72, 10.178, 3.816], [10.029, 7.983, 10.038], [5.287, 3.015, 3.629]]}}, "structure_relaxed_by_dft": {"cubic_cell_side_angstrom": 11.028, "positions_angstrom": {"In": [[3.803, 3.037, 9.488], [1.821, 0.369, 9.776], [0.419, 6.987, 6.686], [5.241, 6.437, 2.998], [9.547, 10.884, 8.719], [2.343, 5.237, 3.627], [8.139, 5.221, 3.831], [10.913, 10.795, 1.222], [0.514, 2.656, 2.543], [9.782, 2.696, 10.48], [9.607, 2.486, 5.554], [7.284, 2.592, 8.319], [1.598, 5.313, 0.033], [8.143, 5.93, 0.467]], "O": [[4.533, 3.36, 5.548], [6.887, 1.8, 4.341], [5.42, 7.865, 9.787], [1.557, 0.823, 2.183], [7.085, 6.911, 2.229], [5.105, 8.161, 4.182], [6.046, 10.505, 8.861], [8.439, 9.044, 9.17], [3.75, 5.978, 5.388], [0.428, 3.971, 10.04], [8.508, 1.418, 6.955], [8.32, 3.883, 0.177], [0.712, 10.926, 4.402], [2.766, 9.501, 10.392], [9.262, 7.157, 6.569], [8.888, 6.311, 9.421], [0.061, 1.438, 9.087], [3.514, 1.141, 8.778], [0.374, 7.831, 8.621], [8.687, 10.869, 4.694], [0.459, 2.033, 6.44], [0.452, 9.026, 2.105], [5.764, 7.179, 7.017], [4.188, 4.68, 2.984], [7.087, 4.534, 7.473], [3.522, 9.843, 2.192], [4.795, 2.618, 1.627], [2.892, 0.788, 6.16], [9.504, 5.521, 2.315], [8.259, 1.113, 9.758], [6.873, 3.908, 2.664], [6.316, 5.44, 4.753], [2.499, 1.913, 10.997], [9.086, 4.475, 5.539], [5.322, 10.517, 5.682], [7.531, 9.476, 6.621], [8.961, 10.452, 1.89], [9.069, 8.115, 3.649], [6.574, 9.445, 0.55], [3.514, 4.499, 10.913], [1.694, 10.225, 8.012], [4.295, 7.176, 1.117], [4.165, 1.142, 3.541], [7.208, 1.453, 1.25], [3.015, 9.386, 4.949], [4.162, 9.152, 7.658], [2.38, 3.461, 7.745], [9.644, 2.26, 3.535], [0.214, 8.526, 5.316], [5.888, 1.535, 7.126], [1.211, 4.53, 1.969], [4.649, 4.829, 8.439], [11.02, 5.075, 7.259], [2.391, 7.447, 6.987], [9.047, 7.888, 0.829], [10.202, 10.252, 6.9], [1.292, 7.02, 3.432], [4.68, 0.094, 0.262], [1.64, 3.416, 4.385], [6.61, 10.277, 3.139], [6.176, 5.249, 0.073], [5.919, 2.388, 10.001], [2.734, 6.736, 9.778], [0.23, 6.858, 0.315], [9.337, 3.475, 8.396], [10.777, 9.974, 10.313], [10.315, 1.725, 1.115]], "Sn": [[1.44, 9.146, 3.795], [4.089, 7.904, 5.968], [3.453, 1.083, 1.558], [2.345, 8.401, 8.749], [6.465, 3.338, 0.737], [8.947, 5.346, 7.506], [2.646, 2.717, 5.917], [8.171, 0.923, 2.952], [5.36, 5.146, 6.527], [7.116, 0.395, 5.894], [4.587, 6.05, 10.189], [0.42, 3.312, 8.167], [4.469, 9.052, 0.439], [6.6, 8.624, 8.294], [10.61, 7.169, 2.218], [7.729, 8.847, 2.169], [6.593, 0.31, 10.678], [0.971, 10.98, 6.331], [4.461, 0.117, 7.454], [9.234, 8.996, 5.528], [4.697, 10.162, 3.817], [10.015, 7.976, 10.011], [5.281, 3.011, 3.629]]}}, "run_times": ["melt and quench on the learned potential PET-MAD-S 1.6, 3 runs (101 to 104 atoms): 3,300 to 8,078 s each on 16 vCPUs (AMD EPYC).", "melt and quench on the learned potential PET-MAD-S 1.6, 3 runs (101 to 104 atoms): 8,531 to 8,857 s each on 4 vCPUs (AMD EPYC).", "r²SCAN response to a field in our DFT code, 4 runs (101 to 104 atoms): 28 to 32 s each on one H100."]}